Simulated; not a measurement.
{"formula": "Ca8InN4", "space_group": "I4/m", "property": "plasma frequency and Fermi velocity", "method": {"name": "r²SCAN", "program": "The DFT code and BoltzTraP2 26.3.1", "known_error": "In our tests on 28 metals, its plasma frequencies missed the measured ones by 13% in the median and were mostly too high, most of all in the magnets Fe and FeSn, at 1.7 and 2.6 times the measured."}, "notes": ["BoltzTraP2 interpolated the bands from 2061 irreducible k-points. The sums over the Fermi surface are at 300 K, without spin–orbit coupling. The plasma frequency is Drude's, unscreened. All electrons are taken to have one mean free path λ, which isn't calculated. Correlations that make electrons heavier are left out.", "These are the figures of the magnetic order that is given, and can change much with that order.", "The remaining notes are on the crystal's structure and ground state.", "r²SCAN can give a metal moments that are too large, or that the real one lacks, and can choose the wrong order."], "caution": "Some of these results are doubtful; see the notes after them.", "values": {"plasma_frequency_eV": 2.08, "rms_fermi_velocity_1e5_m_per_s": 4.24, "resistivity_times_mean_free_path_1e-16_ohm_m2": 61.5, "lowest_plasma_frequency_eV": 0.42, "highest_plasma_frequency_eV": 3.54, "resistivity_times_mean_free_path_along_best_axis_1e-16_ohm_m2": 21.6, "resistivity_times_mean_free_path_along_worst_axis_1e-16_ohm_m2": 782, "spin_polarisation_of_current_percent": -29}, "structure": {"cell": {"a": 12.377, "c": 3.646}, "sites": [["Ca", "8h", 0.0416, 0.3317, 0], ["Ca", "8h", 0.3043, 0.3479, 0], ["In", "2a", 0, 0, 0], ["N", "8h", 0.155, 0.6658, 0]], "relaxed_in": "r²SCAN", "starting_structure": "a calculated one from the Alexandria database"}, "ground_state": {"method": "r²SCAN", "program": "dft", "energy_above_hull_meV_per_atom": 31, "magnetic_order": "ferromagnetic"}, "notes_on_the_results": {"notes": ["The plasma frequency is 0.42 eV in the ab plane and 3.54 along c, with a root mean square of 2.08.", "The resistivity times λ is 782 × 10⁻¹⁶ Ω m² in the ab plane and 21.6 along c, with a harmonic mean of 61.5.", "The mean plasma frequency is 1.24 eV for the majority spin and 1.66 eV for the minority spin, which add in squares. In these sums the two spins have 0.07 and 0.13 states per eV and atom, with root-mean-square velocities of 4.27 and 4.22 × 10⁵ m/s. With one relaxation time, the current's spin polarisation is 29%, in favour of the minority spin.", "Its free electrons move almost only along one direction. Such a metal often opens a gap by a Peierls distortion, which needs a larger cell or less symmetry than the relaxation allows."]}, "run_times": {"this_property": ["r²SCAN single point with band energies, 10 runs (13 atoms, 324 k-points, spin-polarised): from 19 s (bands at 53 k-points) to 77 s (bands at 1,031 k-points) on 16 vCPUs (AMD EPYC), summing to 7.2 min.", "BoltzTraP2, band interpolation and Boltzmann transport, 5 runs (13 atoms): from 3 s (6 bands, 53 irreducible k-points) to 26 s (7 bands, 2,061 irreducible k-points) on 4 vCPUs (AMD EPYC), summing to 41 s.", "Together these used 2.0 vCPU-hours."]}}